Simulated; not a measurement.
{"property": "hyperfine couplings of a paramagnetic defect, as ESR and ENDOR would see them", "host": "wurtzite ZnO", "formula": "ZnO", "defect": "Ag on a site of Zn next to Li on a site of Zn", "symbol": "Ag_Zn–Li_Zn", "charge": 0, "spin_S": "1", "method": "Every coupling is calculated by DFT, and not measured, in the plane-wave PAW program VASP 6.6.1 (a patched build), with the tensors as in Szász, Hornos, Marsman and Gali (Phys. Rev. B 88, 075202). Each is under its method's name: the screened hybrid HSE06; DD-PBE0, an unscreened hybrid with a share of 1/ε∞ = 0.229 of exact exchange (with ε∞ from r²SCAN in our DFT code); the meta-GGA r²SCAN; or the GGA PBEsol. With less exact exchange a trapped carrier tends to spread further. The cell has 140 sites, on r²SCAN's lattice from our DFT code, with the Γ point alone, a cutoff of 435 eV and the PAW files Ag_sv_GW, Li_sv_GW, O and Zn_GW. The starting structure and the spin came from an earlier search over sites, shapes and spins, in r²SCAN and HSE06 in our DFT code. HSE06 relaxed it at that spin, aiming at forces under 0.05 eV/Å. Each method was then made self-consistent at that one structure and spin, from HSE06's orbitals. To show the one k-point's error, which is probably smaller in the hybrids, PBEsol was also run on a 2×2×2 Monkhorst–Pack mesh. The contact term includes VASP's perturbative term for the core's polarisation at Ag and O, which VASP finds with a GGA's potential in every method. It leaves out the frozen core's polarisation at Zn. No zero-field splitting is given, since this method can't give one for spins on heavier atoms or on separate anions. The calculation is scalar-relativistic, with no spin–orbit coupling, and so has no g shift and no orbital term. It has no vibrations either. Nuclear spins, moments and abundances are from EasySpin's table, after Stone (IAEA INDC(NDS)-0658 and 0650). For Zn the quadrupole moment is from Stone's later table (INDC(NDS)-0833).", "lab_check": "For transition-metal guests' own nuclei, the method missed its check against 28 measured couplings: HSE06's median error in a coupling's size was 39%, with 8 within 30%. DD-PBE0's was 39%, r²SCAN's 51% and PBEsol's 48%. Even the 16 d³ and d⁵ ions of V to Fe, which have little orbital moment, were all too small in size in HSE06, by 30 to 57%. The 5 d⁷ and d⁸ ions of Co, Ni and Cu, whose orbital term is left out, were all too large, by 15 to 216%. For nuclei other than transition-metal guests' own, the method passed its check against 73 measured couplings of 45 centres: HSE06's median error in a coupling's size was 7%, with 65 within 30%. DD-PBE0's was 7%, r²SCAN's 10% and PBEsol's 19%. HSE06's median error in 16 measured quadrupole couplings' sizes was 8%, and 58 of 71 centres had the point group of their source's model. Signs weren't checked, and many of the measured values were read from abstracts or from others' tables. Another 8 measured centres have no finished calculation.", "known_error": "In tests in HSE06 on a few centres, the largest coupling of the atom with the most spin changed by up to 7% in a cell twice as large (5 centres, in SiC, AlN, Si₃N₄ and HfO₂), by up to 3% with a higher cutoff and finer grids (9 centres), and by under 1% when relaxed further (10). In the first two of those tests, weaker couplings changed by up to 11% and 6%. All of those were at the Γ point. For five more centres in smaller cells of InGaZnO₄, In₂O₃ and ZnO, three of them at a mean-value point, the higher cutoff and finer grids changed none by over 4%. In narrower gaps the spin reaches further, and the errors are larger: for Se⁺ in Si, in PBEsol, 512 sites on a mesh changed the nearest Si's coupling by about 20%, and a weaker one by over a factor of two. Each PAW file was tested on a few small radicals or free ions, against all-electron X2C in PySCF in the same functional, with the coupling's operator by our own code. Each isotope below has VASP's error in a for the worst test with s-like spin, and for the worst with pure p or d spin, whose a comes from polarisation alone, where there was such a test. Those errors are percentages of the all-electron HSE06 value, and a positive one lies on the side away from zero. With p or d spin, much of r²SCAN's and PBEsol's difference from HSE06 in a is this error in the core's treatment, so b and the atoms' spins compare the functionals more fairly. The field gradients weren't tested in that way. Quadrupole couplings of B, Zn, Ga, Ge and In may be somewhat off. Searching 61 defects again, with three times the random moves, found a lower state at 7 of their 183 stable charges (4%).", "definitions": "Couplings are for H = S·A·I, with the state's whole spin S, and include the sign of the isotope's magnetic moment. The isotropic part a is the contact term. The axial part b is half of the dipolar principal value of largest size, so an axial tensor has a + 2b along its axis and a − b across it. At g = 2, 28.0 MHz splits a line by 1 mT. Vzz is the electric field gradient's principal value of largest size, and η is |Vxx − Vyy|/|Vzz|. In the methods other than HSE06, b and Vzz are from the principal values whose axes lie nearest to HSE06's. An atom's spin is the net spin, in electrons, of all the space that is nearer to it than to any other atom, so a vacancy's is shared among its neighbours. The parts by angular momentum are those within its PAW sphere, which misses much of a diffuse orbital and can take in some of a neighbour's. Places are in Å from the defect's middle. They and the axes are in the Cartesian frame of the primitive cell below. A small v is a vacancy.", "notes": ["Another state, with S = 0, was relaxed too, and in HSE06 lies 0.13 eV above this one.", "In PBEsol on the mesh a level is partly filled, or a filled one lies above an empty one, so there the state isn't a gapped ground state at this spin.", "Spin lies in the d shell of Ag. Except in high-spin d⁵ and octahedral d³, the missing orbital term can change its couplings by up to a factor of three, or even their sign.", "The quadrupole coupling of Li may be somewhat too large. "], "structure_in_HSE06": {"in_words": "One Ag lies on a 4-fold site of Zn, with 4 O at 2.10 to 2.12 Å. One Li lies on a 4-fold site of Zn, with 4 O at 1.94 to 2.05 Å. Those two atoms are 3.36 Å apart.", "atoms_as_element_x_y_z_spin": ["Ag -0.01 1.01 -1.34 0.59", "Li 0.01 -1.01 1.34 0.00", "O 1.62 -1.87 0.70 0.00", "O -1.61 -1.86 0.70 0.00", "O 0.00 -0.93 3.29 0.01", "O 0.01 0.96 0.76 0.50", "O 0.01 -1.00 -1.96 0.40", "O 1.81 1.90 -1.93 0.17", "O -1.82 1.92 -1.94 0.17"]}, "spin_on_all_atoms_by_element": {"HSE06": {"Ag": 0.59, "Li": 0.0, "O": 1.38, "Zn": 0.04}, "DD-PBE0": {"Ag": 0.59, "Li": 0.0, "O": 1.37, "Zn": 0.04}, "r²SCAN": {"Ag": 0.53, "Li": 0.0, "O": 1.34, "Zn": 0.12}, "PBEsol": {"Ag": 0.5, "Li": 0.0, "O": 1.32, "Zn": 0.18}, "PBEsol on the mesh": {"Ag": 0.52, "Li": 0.0, "O": 1.31, "Zn": 0.17}}, "isotopes": {"¹⁰⁷Ag": {"I": "1/2", "γ/2π_MHz/T": -1.731, "natural_abundance_percent": 51.839, "tests_on_radicals": {"with pure d spin": {"all_electron_a_in_HSE06_MHz": 108, "VASP's_error_percent": {"HSE06": 2}}, "with s-like spin": {"all_electron_a_in_HSE06_MHz": -1759, "VASP's_error_percent": {"HSE06": 1, "r²SCAN": 1, "PBEsol": 0}}, "VASP's_error_in_b_in_HSE06_percent": 1}}, "⁷Li": {"I": "3/2", "γ/2π_MHz/T": 16.548, "Q_barn": -0.04, "natural_abundance_percent": 92.41, "tests_on_radicals": {"with s-like spin": {"all_electron_a_in_HSE06_MHz": 385, "VASP's_error_percent": {"HSE06": -5, "r²SCAN": -7, "PBEsol": -4}}}}, "¹⁷O": {"I": "5/2", "γ/2π_MHz/T": -5.774, "Q_barn": -0.0256, "natural_abundance_percent": 0.038, "tests_on_radicals": {"with s-like spin": {"all_electron_a_in_HSE06_MHz": -275, "VASP's_error_percent": {"HSE06": 3, "r²SCAN": 15, "PBEsol": 6}}, "with pure p spin": {"all_electron_a_in_HSE06_MHz": -58.8, "VASP's_error_percent": {"HSE06": 5, "r²SCAN": 69, "PBEsol": 19}}, "VASP's_error_in_b_in_HSE06_percent": 2}}, "⁶⁷Zn": {"I": "5/2", "γ/2π_MHz/T": 2.669, "Q_barn": 0.122, "natural_abundance_percent": 4.1, "tests_on_radicals": {"with s-like spin": {"all_electron_a_in_HSE06_MHz": 577, "VASP's_error_percent": {"HSE06": -2, "r²SCAN": -1, "PBEsol": 0}}, "VASP's_error_in_b_in_HSE06_percent": 3}}}, "about_the_shells": "No symmetry was imposed on the runs. The approximate point group has those of the crystal's operations that keep the nearby atoms within 0.07 Å (0.2 Å in a flexible network, if its bonds match), and the main spins and their couplings within 15%, in HSE06 or on a mesh if one was run. Spins and tensors are averaged over it, since the supercell and its k-point often have less symmetry than the defect. Where they split like nuclei by more than that, the group found is too low. A shell is the nuclei of one element that lie about as far from the defect's middle and whose principal values match within about 5% of the largest, by symmetry or by chance. Its values are their mean, and its place, neighbours and axis are those of one of them. Only the defect's own atoms, those with the most spin and the most strongly coupled are given, and none that lies nearly as close to the defect's image in the next cell. The values are for one frozen structure, whose spin can be gathered on fewer atoms than ESR finds. A real centre that hops or tunnels between like distortions shows their average, and one on another of the host's sites may differ.", "approximate_point_group": "Cs", "shells": [{"nucleus": "¹⁰⁷Ag", "count": 1, "role": "the defect's own and the one with the most spin in HSE06", "place_Å": "-0.01 1.01 -1.34", "neighbours": "4 O at 2.10 to 2.12 Å", "spin_on_each_atom": {"HSE06": 0.59, "DD-PBE0": 0.59, "r²SCAN": 0.534, "PBEsol": 0.504, "PBEsol on the mesh": 0.515}, "spin_in_its_sphere_in_HSE06": {"s": -0.015, "p": 0.014, "d": 0.568, "f": 0.001}, "isotropic_a_MHz": {"HSE06": 110, "DD-PBE0": 106, "r²SCAN": 68.9, "PBEsol": 38.8, "PBEsol on the mesh": 40.5}, "core's_part_of_a_in_HSE06_MHz": 11.9, "axial_b_MHz": {"HSE06": -8.15, "DD-PBE0": -8.13, "r²SCAN": -7.71, "PBEsol": -7.81, "PBEsol on the mesh": -7.17}, "principal_values_in_HSE06_MHz": [119, 116, 93.3], "axis_of_b_in_HSE06": "0.00 0.57 0.82"}, {"nucleus": "⁷Li", "count": 1, "role": "the defect's own", "place_Å": "0.01 -1.01 1.34", "from_the_nearest_atom_with_the_most_spin_Å": 3.36, "neighbours": "4 O at 1.94 to 2.05 Å", "spin_on_each_atom": {"HSE06": -0.001, "DD-PBE0": -0.001, "r²SCAN": -0.001, "PBEsol": 0.001, "PBEsol on the mesh": 0.001}, "isotropic_a_MHz": {"HSE06": -0.65, "DD-PBE0": -0.64, "PBEsol": -0.47, "PBEsol on the mesh": -0.58}, "axial_b_MHz": {"HSE06": 0.93, "DD-PBE0": 0.92, "r²SCAN": 0.79, "PBEsol": 0.72, "PBEsol on the mesh": 0.73}, "principal_values_in_HSE06_MHz": [-1.99, 1.21, -1.16], "axis_of_b_in_HSE06": "0.00 0.92 -0.40", "quadrupole_coupling_eQVzz/h_MHz": {"HSE06": -0.11, "DD-PBE0": -0.1, "r²SCAN": -0.1, "PBEsol": -0.08, "PBEsol on the mesh": -0.08}}, {"nucleus": "¹⁷O", "count": 1, "place_Å": "0.01 0.96 0.76", "from_the_nearest_atom_with_the_most_spin_Å": 2.1, "neighbours": "2 Zn at 1.98 Å, 1 Li at 2.05 Å and 1 Ag at 2.10 Å", "spin_on_each_atom": {"HSE06": 0.502, "DD-PBE0": 0.494, "r²SCAN": 0.415, "PBEsol": 0.364, "PBEsol on the mesh": 0.369}, "spin_in_its_sphere_in_HSE06": {"s": 0.009, "p": 0.427}, "isotropic_a_MHz": {"HSE06": -23.4, "DD-PBE0": -22.4, "r²SCAN": -35.0, "PBEsol": -15.6, "PBEsol on the mesh": -15.2}, "core's_part_of_a_in_HSE06_MHz": 35.0, "axial_b_MHz": {"HSE06": -37.1, "DD-PBE0": -36.4, "r²SCAN": -28.3, "PBEsol": -22.0, "PBEsol on the mesh": -22.4}, "principal_values_in_HSE06_MHz": [-97.6, 17.1, 10.4], "axis_of_b_in_HSE06": "0.00 -0.05 1.00", "quadrupole_coupling_eQVzz/h_MHz": {"HSE06": -9.61, "DD-PBE0": -9.42, "r²SCAN": -7.0, "PBEsol": -5.57, "PBEsol on the mesh": -5.64}, "η_in_HSE06": 0.3}, {"nucleus": "¹⁷O", "count": 1, "place_Å": "0.01 -1.00 -1.96", "from_the_nearest_atom_with_the_most_spin_Å": 2.1, "neighbours": "3 Zn at 2.01 to 2.02 Å and 1 Ag at 2.10 Å", "spin_on_each_atom": {"HSE06": 0.4, "DD-PBE0": 0.393, "r²SCAN": 0.286, "PBEsol": 0.245, "PBEsol on the mesh": 0.246}, "spin_in_its_sphere_in_HSE06": {"s": 0.009, "p": 0.345}, "isotropic_a_MHz": {"HSE06": -24.7, "DD-PBE0": -23.4, "r²SCAN": -26.1, "PBEsol": -11.7, "PBEsol on the mesh": -11.2}, "core's_part_of_a_in_HSE06_MHz": 28.5, "axial_b_MHz": {"HSE06": -31.1, "DD-PBE0": -30.5, "r²SCAN": -20.7, "PBEsol": -15.7, "PBEsol on the mesh": -15.1}, "principal_values_in_HSE06_MHz": [-86.9, 8.41, 4.52], "axis_of_b_in_HSE06": "0.00 0.95 0.32", "quadrupole_coupling_eQVzz/h_MHz": {"HSE06": -7.33, "DD-PBE0": -7.16, "r²SCAN": -4.25, "PBEsol": -3.09, "PBEsol on the mesh": -2.96}, "η_in_HSE06": 0.08}, {"nucleus": "¹⁷O", "count": 2, "place_Å": "-1.82 1.92 -1.94", "from_the_nearest_atom_with_the_most_spin_Å": 2.12, "neighbours": "3 Zn at 1.95 to 1.99 Å and 1 Ag at 2.12 Å", "spin_on_each_atom": {"HSE06": 0.17, "DD-PBE0": 0.17, "r²SCAN": 0.157, "PBEsol": 0.147, "PBEsol on the mesh": 0.157}, "spin_in_its_sphere_in_HSE06": {"s": 0.004, "p": 0.149}, "isotropic_a_MHz": {"HSE06": -11.1, "DD-PBE0": -10.6, "r²SCAN": -13.4, "PBEsol": -5.71, "PBEsol on the mesh": -6.16}, "core's_part_of_a_in_HSE06_MHz": 12.5, "axial_b_MHz": {"HSE06": -11.5, "DD-PBE0": -11.4, "r²SCAN": -9.35, "PBEsol": -7.79, "PBEsol on the mesh": -8.15}, "principal_values_in_HSE06_MHz": [-34.1, 3.58, -2.86], "axis_of_b_in_HSE06": "-0.50 0.75 -0.43", "quadrupole_coupling_eQVzz/h_MHz": {"HSE06": -2.15, "DD-PBE0": -2.13, "r²SCAN": -1.51, "PBEsol": -1.16, "PBEsol on the mesh": -1.12}, "η_in_HSE06": 0.32}, {"nucleus": "⁶⁷Zn", "count": 2, "place_Å": "1.67 1.87 1.34", "from_the_nearest_atom_with_the_most_spin_Å": 3.28, "neighbours": "4 O at 1.96 to 1.98 Å", "spin_on_each_atom": {"HSE06": 0.004, "DD-PBE0": 0.005, "r²SCAN": 0.01, "PBEsol": 0.013, "PBEsol on the mesh": 0.013}, "spin_in_its_sphere_in_HSE06": {"s": -0.003, "p": -0.003, "d": 0.011}, "isotropic_a_MHz": {"HSE06": -6.39, "DD-PBE0": -6.29, "r²SCAN": -6.98, "PBEsol": -5.33, "PBEsol on the mesh": -5.38}, "axial_b_MHz": {"HSE06": -0.65, "DD-PBE0": -0.67, "r²SCAN": -0.76, "PBEsol": -0.75, "PBEsol on the mesh": -0.78}, "principal_values_in_HSE06_MHz": [-7.69, -5.98, -5.5], "axis_of_b_in_HSE06": "-0.50 0.86 0.02", "quadrupole_coupling_eQVzz/h_MHz": {"HSE06": 5.0, "DD-PBE0": 4.95, "r²SCAN": 3.81, "PBEsol": 3.23, "PBEsol on the mesh": 3.54}, "η_in_HSE06": 0.89}, {"nucleus": "⁶⁷Zn", "count": 2, "place_Å": "1.66 -1.89 -1.22", "from_the_nearest_atom_with_the_most_spin_Å": 3.34, "neighbours": "4 O at 1.92 to 2.01 Å", "spin_on_each_atom": {"HSE06": 0.004, "DD-PBE0": 0.004, "r²SCAN": 0.008, "PBEsol": 0.011, "PBEsol on the mesh": 0.011}, "spin_in_its_sphere_in_HSE06": {"s": -0.002, "p": -0.003, "d": 0.009}, "isotropic_a_MHz": {"HSE06": -4.92, "DD-PBE0": -4.86, "r²SCAN": -5.04, "PBEsol": -3.65, "PBEsol on the mesh": -3.6}, "axial_b_MHz": {"HSE06": -0.57, "DD-PBE0": -0.59, "r²SCAN": -0.71, "PBEsol": -0.67, "PBEsol on the mesh": -0.67}, "principal_values_in_HSE06_MHz": [-6.06, -4.51, -4.2], "axis_of_b_in_HSE06": "-0.46 -0.30 0.84", "quadrupole_coupling_eQVzz/h_MHz": {"HSE06": -10.7, "DD-PBE0": -10.7, "r²SCAN": -9.81, "PBEsol": -9.18, "PBEsol on the mesh": -9.33}, "η_in_HSE06": 0.97}, {"nucleus": "⁶⁷Zn", "count": 1, "place_Å": "0.00 -0.94 -3.96", "from_the_nearest_atom_with_the_most_spin_Å": 3.26, "neighbours": "4 O at 1.95 to 2.01 Å", "spin_on_each_atom": {"HSE06": 0.004, "DD-PBE0": 0.005, "r²SCAN": 0.009, "PBEsol": 0.012, "PBEsol on the mesh": 0.011}, "spin_in_its_sphere_in_HSE06": {"s": -0.003, "p": -0.002, "d": 0.009}, "isotropic_a_MHz": {"HSE06": -5.27, "DD-PBE0": -5.19, "r²SCAN": -5.34, "PBEsol": -3.84, "PBEsol on the mesh": -3.71}, "axial_b_MHz": {"HSE06": 0.58, "DD-PBE0": 0.6, "r²SCAN": 0.72, "PBEsol": 0.75, "PBEsol on the mesh": 0.69}, "principal_values_in_HSE06_MHz": [-5.95, -5.76, -4.11], "axis_of_b_in_HSE06": "0.00 -0.54 0.84", "quadrupole_coupling_eQVzz/h_MHz": {"HSE06": 10.4, "DD-PBE0": 10.3, "r²SCAN": 8.73, "PBEsol": 8.26, "PBEsol on the mesh": 8.24}, "η_in_HSE06": 0.24}], "agreement_between_methods": {"about": "Each is against HSE06. The overlap is 1 − Σ|s − s′|/Σ(|s| + |s′|) over all atoms, and is 1 where their spins are the same. The counts and the mean are over the shells above that have a principal value of 5 MHz or more in HSE06, and the mean is of the changes' sizes, in the principal value whose axis lies nearest to that of HSE06's largest. DD-PBE0 has nearly HSE06's share of exact exchange in this host, so their agreement is little test.", "DD-PBE0": {"overlap_of_the_atoms'_spins": 0.99, "shells_with_the_same_sign_of_a": "7 of 7", "same_strongest_shell": true, "mean_change_in_the_largest_principal_value_percent": 2}, "r²SCAN": {"overlap_of_the_atoms'_spins": 0.86, "shells_with_the_same_sign_of_a": "7 of 7", "same_strongest_shell": false, "mean_change_in_the_largest_principal_value_percent": 12}, "PBEsol": {"overlap_of_the_atoms'_spins": 0.79, "shells_with_the_same_sign_of_a": "7 of 7", "same_strongest_shell": false, "mean_change_in_the_largest_principal_value_percent": 34}}, "host_crystal": {"space_group": "P6_3mc", "primitive_cell_Å": ["3.2354 0.0000 0.0000", "-1.6177 2.8020 0.0000", "0.0000 0.0000 5.2115"], "supercell_matrix": [[2, 4, -1], [1, -3, -1], [-4, -3, -1]], "nearest_image_Å": 12.4}, "run_times": ["a rough start in PBEsol or PBEsol+U, an HSE06 relaxation, and the couplings in HSE06 and then in the three other methods, and in PBEsol on a mesh, in VASP (140 atoms): 7,205 s on 32 vCPUs (AMD EPYC).", "a rough start in PBEsol or PBEsol+U and an HSE06 relaxation of the other state, in VASP (140 atoms): 1,828 s on 32 vCPUs (AMD EPYC)."]}